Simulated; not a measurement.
{"formula": "PtSb2", "space_group": "Pa-3", "property": "the elastic constants, and the bulk, shear and Young's moduli", "method": {"name": "small strains, starting from the crystal as relaxed in r²SCAN+rVV10", "program": "our DFT code", "run_in": "r²SCAN+rVV10", "as_run": ["Our DFT code strained the relaxed crystal, in r²SCAN+rVV10."], "in_general": "The cell is strained slightly along each independent direction, its atoms are relaxed, and the elastic constants are read from the stresses, in the ground state's own method and magnetic order. The moduli are Hill's means for a dense polycrystal at 0 K. They say how a perfect crystal gives at first, and nothing of when it yields or breaks. Our DFT code, VASP or ABINIT gives the forces and stresses, and our own scripts fit the constants to them. Outside our DFT code they also relax the atoms, and they correct VASP's stress for its cutoff."}, "notes": ["Our DFT code strained the relaxed crystal, in r²SCAN+rVV10."], "structure": {"cell": {"a": 6.478}, "sites": [["Pt", "4a", 0, 0, 0], ["Sb", "8c", 0.3753, 0.3753, 0.3753]], "relaxed_in": "r²SCAN+rVV10", "starting_structure": "a measured one from the Crystallography Open Database"}, "values": {"bulk_modulus_in_GPa": 123, "shear_modulus_in_GPa": 73, "Young's_modulus_in_GPa": 182}, "notes_on_the_results": {"notes": ["Elastic constants in GPa (atoms relaxed under strains of about 2%): C₁₁ = 254, C₁₂ = 57.8, C₄₄ = 59.2.", "A polycrystal, by Hill's mean: bulk modulus 123 GPa, shear modulus 72.6 GPa, Young's modulus 182 GPa, Poisson's ratio 0.25."]}, "run_times": {"this_calculation": ["Our DFT code, r²SCAN+rVV10 relaxation in a fixed cell for the elastic constants, 2 runs (12 atoms, 11×11×11 k-mesh, 4 steps): 4.8 to 5.8 min each on 16 vCPUs (Intel Xeon)."]}}